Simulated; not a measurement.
{"formula": "Nb14WAu", "space_group": "Cmmm", "property": "plasma frequency and Fermi velocity", "method": {"name": "r²SCAN", "program": "The DFT code and BoltzTraP2 26.3.1", "known_error": "In our tests on 28 metals, its plasma frequencies missed the measured ones by 13% in the median and were mostly too high, most of all in the magnets Fe and FeSn, at 1.7 and 2.6 times the measured."}, "notes": ["BoltzTraP2 interpolated the bands from 6240 irreducible k-points. The sums over the Fermi surface are at 300 K, without spin–orbit coupling. The plasma frequency is Drude's, unscreened. All electrons are taken to have one mean free path λ, which isn't calculated. Correlations that make electrons heavier are left out."], "structure": {"cell": {"a": 6.592, "b": 9.441, "c": 9.126}, "sites": [["Nb", "2a", 0, 0, 0], ["Nb", "2b", 0.5, 0, 0], ["Nb", "4e", 0.25, 0.25, 0], ["Nb", "4f", 0.25, 0.25, 0.5], ["Nb", "8n", 0, 0.2485, 0.2532], ["Nb", "8o", 0.2599, 0, 0.2501], ["W", "2c", 0.5, 0, 0.5], ["Au", "2d", 0, 0, 0.5]], "relaxed_in": "r²SCAN", "starting_structure": "a calculated one from the Alexandria database"}, "values": {"plasma_frequency_eV": 5.19, "rms_fermi_velocity_1e5_m_per_s": 4.42, "resistivity_times_mean_free_path_1e-16_ohm_m2": 8.76, "lowest_plasma_frequency_eV": 4.62, "highest_plasma_frequency_eV": 6.04, "resistivity_times_mean_free_path_along_best_axis_1e-16_ohm_m2": 6.59, "resistivity_times_mean_free_path_along_worst_axis_1e-16_ohm_m2": 11.3}, "ground_state": {"method": "r²SCAN", "program": "dft", "energy_above_hull_meV_per_atom": 15, "magnetic_order": "none"}, "notes_on_the_results": {"notes": ["The plasma frequency is 6.04 eV along a, 4.81 along b and 4.62 along c, with a root mean square of 5.19. On their own k-mesh, these sums have 0.94 states per eV and atom at the Fermi level.", "The resistivity times λ is 6.59 × 10⁻¹⁶ Ω m² along a, 9.75 along b and 11.3 along c, with a harmonic mean of 8.76."]}, "run_times": {"this_property": ["r²SCAN single point with band energies, 19 runs (16 atoms, 144 k-points): from 11 s (bands at 55 k-points) to 94 s (bands at 892 k-points) on 16 vCPUs, summing to 15 min.", "BoltzTraP2, band interpolation and Boltzmann transport, 5 runs (16 atoms, 16 bands): from 4 s (55 irreducible k-points) to 31 s (2,316 irreducible k-points) on 4 vCPUs (Intel Xeon), summing to 55 s.", "BoltzTraP2, band interpolation and Boltzmann transport (16 atoms, 16 bands, 6,240 irreducible k-points): 2.4 min on 32 vCPUs (AMD EPYC).", "Together these used 5.2 vCPU-hours."]}}